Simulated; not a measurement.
{"formula": "Hf5PdSn3", "space_group": "P6_3/mcm", "property": "relaxed structure and formation energy", "method": {"name": "r²SCAN", "program": "dft", "known_error": "On alloys and other crystals with few anions or none in our tests, it missed measured formation enthalpies by 0.05 eV per atom and volumes by 1.5% on average. Its competing phases and elements may have used any of our builds. Put on one zero, their energies agreed within 0.13 meV per atom in nine of ten, but about one magnetic run in fifty ended in another state."}, "notes": ["A learned potential took the relaxation's first steps, and DFT finished it. No distortion of lower symmetry was looked for, except any that an order of spins or orbitals brings, so the crystal may be unstable against one.", "The values with spin–orbit coupling rest on a further run, with no atom moved. All the others leave it out.", "The hull is built from a list of measured and predicted phases of these elements, in the same method. Most of those were relaxed by a learned potential and then loosely by DFT, which in a few left the potential's cell as it was.", "In our tests the cohesive energies of 22 transition metals missed by 0.4 eV per atom on average, and a compound carries its elements' errors in proportion.", "The states at the Fermi level are averaged over about 0.1 eV.", "A label such as Hf1 counts that element's sites, in the structure's order.", "The formation energy is relative to hcp Hf, fcc Pd (ferromagnetic in r²SCAN, unlike the real metal; the moments lower that metal by about 10 meV per Pd atom) and grey Sn.", "Our list of phases has no other structure of this formula, so none was compared.", "r²SCAN puts grey tin, the reference for Sn, about 0.1 eV per atom too far below white tin, the metal (against the real difference in Mehl et al., arXiv:2010.07168). So a metal's formation energy can be about 0.1 eV too high for each Sn atom, as our fit to measured intermetallics also finds, with a wide scatter. That changes its energy above the hull only where elemental Sn is a competing phase."], "structure": {"cell": {"a": 8.623, "c": 5.808}, "sites": [["Hf", "4d", "1/3", "2/3", 0], ["Hf", "6g", 0.272, 0, 0.25], ["Pd", "2b", 0, 0, 0], ["Sn", "6g", 0.6143, 0, 0.25]], "relaxed_in": "r²SCAN", "before_relaxation": {"source": "a calculated one from the Open Quantum Materials Database", "space_group": "P6_3/mcm", "cell": {"a": 8.65, "c": 5.828}, "sites": [["Hf", "4d", "1/3", "2/3", 0], ["Hf", "6g", 0.272, 0, 0.25], ["Pd", "2b", 0, 0, 0], ["Sn", "6g", 0.6141, 0, 0.25]]}}, "values": {"formation_energy_eV_per_atom": -0.483, "energy_above_hull_meV_per_atom": 42, "cohesive_energy_eV_per_atom": 5.56, "band_gap_eV": 0.0, "states_at_fermi_level_per_eV_per_atom": 0.63, "unenhanced_sommerfeld_coefficient_mJ_per_K2_per_mol_of_atoms": 1.49, "density_g_per_cm3": 12.03, "volume_Å3_per_atom": 20.78, "magnetic_order": "none", "formation_energy_with_spin_orbit_eV_per_atom": -0.485, "band_gap_with_spin_orbit_eV": 0.0, "states_at_fermi_level_with_spin_orbit_per_eV_per_atom": 0.65, "dimensions_of_bonding": 3, "is_polar": false, "nearest_neighbours_Å": {"Hf–Pd": 2.76, "Hf–Hf": 2.9, "Hf–Sn": 2.95}, "neighbours": {"Hf1": "8 Hf (2 at 2.90 and 6 at 3.49 Å) and 6 Sn at 3.05 Å", "Hf2": "2 Pd at 2.76 Å, 5 Sn (1 at 2.95, 2 at 2.96 and 2 at 3.07 Å) and 8 Hf (4 at 3.49 and 4 at 3.73 Å)", "Pd": "6 Hf at 2.76 Å and 2 Pd at 2.90 Å", "Sn": "9 Hf at 2.95 to 3.07 Å and 2 Sn at 3.51 Å"}, "shortest_distances_of_other_pairs_Å": {"Pd–Sn": 3.63}, "lowest_mixture_of_other_formulas": [{"formula": "Hf5Sn3", "space_group": "P6_3/mcm", "share_of_atoms": 0.667, "formation_energy_eV_per_atom": -0.433, "structure_is_from": "the Materials Project"}, {"formula": "HfPdSn", "space_group": "F-43m", "share_of_atoms": 0.25, "formation_energy_eV_per_atom": -0.774, "structure_is_from": "the Materials Project"}, {"formula": "Hf2Pd", "space_group": "I4/mmm", "share_of_atoms": 0.083, "formation_energy_eV_per_atom": -0.514, "structure_is_from": "the Materials Project"}], "energy_above_that_mixture_meV_per_atom": 42}, "notes_on_the_results": {"notes": ["No lower state came from starting with parallel or opposed spins."]}, "run_times": {"relaxation_and_ground_state": ["The learned potential PET-MAD, first guess at the structure, which DFT may not use (18 atoms): 10 s on 4 vCPUs (Intel Xeon).", "r²SCAN single point, 6 runs (18 atoms): from 21 s (96 k-points, light settings) to 52 s (36 k-points, spin-polarised) on 4 vCPUs (Intel Xeon), summing to 4.3 min.", "r²SCAN single point, 5 runs (18 atoms): from 15 s (324 k-points) to 65 s (96 k-points, spin-polarised, light settings) on 16 vCPUs (Intel Xeon), summing to 3.0 min.", "r²SCAN relaxation (18 atoms, 175 k-points, 5 steps): 22 s on 16 vCPUs (Intel Xeon).", "r²SCAN single point with band energies (18 atoms, 175 k-points, bands at 78 k-points): 21 s on 16 vCPUs (Intel Xeon).", "r²SCAN single point with density of states (18 atoms, 80 k-points, 640-point k-mesh for the density of states): 27 s on 16 vCPUs (Intel Xeon).", "r²SCAN+SOC single point with density of states (18 atoms, 80 k-points, 640-point k-mesh for the density of states): 49 s on 16 vCPUs (AMD EPYC).", "Together these used 97 vCPU-minutes."]}}